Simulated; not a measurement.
{"subject": "InP with Al on 1.56% of the In sites (3.1×10²⁰ cm⁻³)", "series": ["Dopants on 1.56% of the In sites of InP (3.1×10²⁰ cm⁻³)", "Al on In in InP"], "host": {"name": "InP", "space_group": "F-43m", "conventional_vectors_ang": {"a": [5.886, 0.0, 0.0], "b": [0.0, 5.886, 0.0], "c": [0.0, 0.0, 5.886]}, "about": "Its lattice was relaxed beforehand in our DFT code, with r²SCAN+rVV10.", "conduction_edge_at": "Γ", "valence_edge_at": "Γ"}, "cell": {"about": "One neutral dopant in a periodic cell with the undoped lattice, so the dopants form an ordered array, all of them substitutional, with no pairs, clusters or compensating defects. It doesn't show whether so much can be dissolved, or how much of it would be active in a real sample. In particular, one neutral dopant can't form a negative DX centre by taking another's electron.", "formula": "In63P64Al", "nearest_dopants_apart_ang": 16.6, "vectors_ang": [[0.0, 11.771, 11.771], [11.771, 0.0, 11.771], [11.771, 11.771, 0.0]]}, "structure": {"method": "r²SCAN in VASP 6.6.1 (our patched build), on a k-mesh of 3×3×3, through Γ, with our own optimiser. PBEsol first relaxed 6 starts with no symmetry in a cell of 64 atoms: the dopant on its site, with its neighbours moved out or in, with a bond broken in either of two ways, and shaken. r²SCAN then relaxed the lowest few there, each with the symmetry that it nearly had, and the best once more with no symmetry and a bond stretched. The lowest, and up to three others that might be lower at this concentration, were then relaxed in this cell. A form with less symmetry is taken only if it's lower by about 0.03 eV. In r²SCAN, a dopant whose valence differs from the replaced atom's began with a moment, and unless one is given lost it, or was lower without it. A hybrid's own relaxation, which wasn't run, might trap a carrier that this leaves free.", "site": "In site, beside 4 P", "point_group": "-43m", "keeps_the_site's_symmetry": true, "dopant's_move_ang": 0.0, "bonds_ang": ["P 2.398", "P 2.398", "P 2.398", "P 2.398"], "the_replaced_atom's_bonds_ang": ["P 2.549", "P 2.549", "P 2.549", "P 2.549"], "atoms_near_the_dopant_ang": ["Al 0.000 0.000 0.000", "P 1.384 -1.384 -1.384", "P -1.384 1.384 -1.384", "P -1.384 -1.384 1.384", "P 1.384 1.384 1.384", "In 2.915 2.915 0.003", "In -2.915 -2.915 0.003", "In 2.915 0.002 2.915", "In -0.002 -2.915 2.915", "In -2.915 0.002 -2.915", "In -0.002 2.915 -2.915", "In 0.002 2.915 2.915", "In -2.915 -0.002 2.915", "In -2.915 2.915 -0.002", "In 0.002 -2.915 -2.915", "In 2.915 -0.002 -2.915", "In 2.915 -2.915 -0.002"]}, "lattice_strain": {"method": "r²SCAN in VASP 6.6.1 (our patched build): the doped cell's stress, less the undoped cell's and corrected for the plane waves' cutoff and the forces left on its atoms, over the host's stiffness. This is the strain that would free the cell, to first order, averaged over the dopant's orientations. It includes the free carriers' own effect. The bands below are at the undoped lattice, and the gap's further change is the undoped host's under this strain, in r²SCAN.", "known_error": "Against measured lattices, for 17 dopants in Si, Ge, diamond, GaAs, GaSb and two oxides, the median error in the strain over the dopants' density was 0.25 Å³, or 9%, with every sign right, which passed our check. In those oxides, Nb's in SrTiO₃ was 1% too large, and Sn's in In₂O₃ 37% too small. It has no layered host.", "mean_linear_strain_percent": -0.12, "linear_strain_over_the_dopants'_density_ang3": -3.91, "gap's_further_change_eV": 0.021}, "bands": {"method": "Each method is a self-consistent run in VASP 6.6.1 (our patched build) on the structure above, with a Gaussian smearing of 0.08 eV and no spin–orbit coupling. Our own script unfolds its orbitals by projecting them on the host's Bloch states. A doped cell's band edge is where most of the weight of the host's edge state has gone, so the dopant's own states may lie in the gap beyond it. Where the dopant splits degenerate states, an edge or valley is the mean of those that fold onto one k-point of the cell. Changes are from the same cell with no dopant, and an edge's own shift is against the mean potential at the cores of the host's atoms beyond the dopant's neighbours. A share on an atom is that of the weight within all the atoms' spheres. Carriers count as free where over half of their orbital (or 35%, if that gives a whole number of them) lies on the host's few states nearest the edge, or nearly all on its nearest dozen, and the edge itself holds some. Two filled orbitals that share one such state evenly count as one. The plane waves reach 330 eV, with the PAW files Al_GW, In_d_GW and P_GW. The array folds host states near the conduction edge onto each other, and the dopant's self-consistent potential mixes them. The scattering potential is the root-mean-square matrix element between those that first become nearly level, about 0.88 eV from the edge and 0.93 Å⁻¹ apart, times the cell's volume. Where a second band is nearly level at the same wavevector, the mean includes the element with it too, which may be zero by symmetry. In the Born approximation the rate of scattering between them goes as its square. It isn't a mobility, and says nothing of scattering between other states. It's left out where the dopant mixes them strongly with further levels.", "known_error": "For 11 isovalent dopants in tetrahedral hosts and In₂O₃, HSE06's change of gap, with the lattice free, always had the measured sign, and a median error of 0.02 eV, or 18% (15 to 34% in the meta-GGAs). It missed our check on the differences between one host's dopants. In our tests on F in ZnO and Al in Si, a cutoff of 620 eV with finer grids moved the meta-GGAs' change of gap, Fermi level and mass by at most 1%. For Al in 54 atoms of Si, a finer k-mesh moved HSE06's by 3%, 1% and under 1%. The array's shape matters. For 147 dopants in two shapes of cell, scaled to one concentration, r²SCAN's change of gap differed by a median of 0.012 eV (28% of it), and for one in ten by over 0.04 eV, or more than its own size. ", "r²SCAN, a meta-GGA": {"k_mesh": "3×3×3, through Γ", "spin": "It was run without spin.", "outcome": "It gives no free carriers.", "gap_change_eV": 0.015, "conduction_edge": {"shift_eV": 0.004, "weight_kept_percent": 100, "on_the_dopant_percent": 0.4}, "valence_edge": {"shift_eV": -0.01, "weight_kept_percent": 99, "on_the_dopant_percent": 0.1}, "gap_between_the_cell's_filled_and_empty_bands_at_the_k_points_run_eV": 1.09, "conduction_band_at_the_level_that_one_electron_for_each_dopant_would_reach": {"slope_over_the_undoped_band's": 0.99, "at_each_pair_of_k_points": [0.99, 0.99, 0.99, 0.99], "with_only_the_seven_nearest_put_down_to_the_array": 0.99, "with_the_array's_own_slowing": 0.99, "weight_kept_percent": 99, "on_the_dopant_percent": 0.5, "on_the_replaced_atom_when_undoped_percent": 0.9}, "scattering_potential_for_electrons_eV_ang3": 24.0}, "TASK, a meta-GGA made for band gaps": {"k_mesh": "3×3×3, through Γ", "spin": "It was run without spin.", "outcome": "It gives no free carriers.", "gap_change_eV": 0.018, "conduction_edge": {"shift_eV": 0.007, "weight_kept_percent": 100, "on_the_dopant_percent": 0.3}, "valence_edge": {"shift_eV": -0.011, "weight_kept_percent": 99, "on_the_dopant_percent": 0.1}, "gap_between_the_cell's_filled_and_empty_bands_at_the_k_points_run_eV": 1.832, "conduction_band_at_the_level_that_one_electron_for_each_dopant_would_reach": {"slope_over_the_undoped_band's": 0.99, "at_each_pair_of_k_points": [0.99, 0.99, 0.98, 0.99], "with_only_the_seven_nearest_put_down_to_the_array": 0.99, "with_the_array's_own_slowing": 0.98, "weight_kept_percent": 99, "on_the_dopant_percent": 0.4, "on_the_replaced_atom_when_undoped_percent": 0.8}, "scattering_potential_for_electrons_eV_ang3": 26.0}, "LAK, a meta-GGA made for gaps and bonding": {"k_mesh": "3×3×3, through Γ", "spin": "It was run without spin.", "outcome": "It gives no free carriers.", "gap_change_eV": 0.011, "conduction_edge": {"shift_eV": 0.002, "weight_kept_percent": 100, "on_the_dopant_percent": 0.4}, "valence_edge": {"shift_eV": -0.009, "weight_kept_percent": 99, "on_the_dopant_percent": 0.1}, "gap_between_the_cell's_filled_and_empty_bands_at_the_k_points_run_eV": 1.61, "conduction_band_at_the_level_that_one_electron_for_each_dopant_would_reach": {"slope_over_the_undoped_band's": 0.99, "at_each_pair_of_k_points": [0.99, 0.99, 0.99, 0.99], "with_only_the_seven_nearest_put_down_to_the_array": 0.99, "with_the_array's_own_slowing": 0.99, "weight_kept_percent": 99, "on_the_dopant_percent": 0.6, "mostly_in_its_shell": "s", "on_the_replaced_atom_when_undoped_percent": 0.9}, "scattering_potential_for_electrons_eV_ang3": 27.0}, "no_result": {"HSE06": "It wasn't run in this cell."}, "agreement": "The methods agree on the number of free carriers. At the undoped lattice the gap widens in r²SCAN, TASK and LAK."}, "run_times": ["PBEsol relaxation of a doped cell in VASP, 6 runs (64 atoms): 216 to 480 s each on 8 vCPUs (AMD EPYC).", "r²SCAN relaxation of a doped cell in VASP (64 atoms): 665 s on 16 vCPUs (AMD EPYC).", "r²SCAN relaxation of a doped cell in VASP, 2 runs (64 to 128 atoms): 2,167 to 2,453 s each on 32 vCPUs (AMD EPYC).", "r²SCAN bands of the doped cell in VASP (128 atoms): 3,839 s on 32 vCPUs (AMD EPYC).", "r²SCAN bands of the undoped cell in VASP (128 atoms): 4,084 s on 32 vCPUs (AMD EPYC).", "TASK bands of the doped cell in VASP (128 atoms): 2,611 s on 32 vCPUs (AMD EPYC).", "TASK bands of the undoped cell in VASP (128 atoms): 3,160 s on 32 vCPUs (AMD EPYC).", "LAK bands of the doped cell in VASP (128 atoms): 3,673 s on 32 vCPUs (AMD EPYC).", "LAK bands of the undoped cell in VASP (128 atoms): 3,393 s on 32 vCPUs (AMD EPYC).", "r²SCAN stress of the doped cell in VASP (128 atoms): 2,477 s on 32 vCPUs (Intel Xeon).", "r²SCAN stress of the undoped cell in VASP (128 atoms): 2,832 s on 32 vCPUs (AMD EPYC)."]}